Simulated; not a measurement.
{"formula": "Zr6C5O", "space_group": "C2/m", "property": "electron–phonon coupling and superconductivity", "method": {"name": "Harmonic phonons and their coupling to the electrons by linear response in r²SCAN, without spin–orbit coupling, and then the isotropic Eliashberg equations, with an assumed μ* of 0.13, the conventional value (arXiv:cond-mat/9604124), which we take at the phonons' root mean square energy", "program": "dft", "known_error": "In our tests on 39 superconductors it gave 0.3 to 5.5 times the measured transition temperature, and typically 1.3 times, on 20 its λ was typically 1.5 times the value inferred from experiment, and a few metals that hardly superconduct, or don't, got transitions of up to 12 K."}, "notes": ["The mesh of phonons stands for a supercell 11 Å wide. The electrons' smearing of 0.4 eV, with which the phonons were calculated, can hide a weak charge-density wave. For the sums over the Fermi surface, the phonons and their coupling were interpolated onto a much denser mesh.", "A transition temperature of zero means that none was found down to 0.1 K.", "Our own script gets the gap at 0 K, which is Δ and not 2Δ, from the isotropic transition by Mitrović's fit, the coherence length from that gap, and the penetration depth from λ and the plasma energy, as means over directions for a crystal without defects."], "caution": "Some of these results are doubtful; see the notes after them.", "structure": {"cell": {"a": 5.75, "b": 9.955, "c": 5.75, "beta": 109.55}, "sites": [["Zr", "4i", 0.2447, 0, 0.7567], ["Zr", "8j", 0.2457, 0.1701, 0.2474], ["C", "2a", 0, 0, 0], ["C", "4g", 0, 0.3326, 0], ["C", "4h", 0, 0.1672, 0.5], ["O", "2d", 0, 0.5, 0.5]], "relaxed_in": "r²SCAN", "starting_structure": "a calculated one from the Alexandria database"}, "values": {"electron_phonon_coupling_lambda": 0.37, "lambda_by_the_element_that_moves": {"Zr": 0.18, "C": 0.17, "O": 0.02}, "three_lowest_branches_share_of_lambda_percent": 10, "most_strongly_coupled_share_of_the_zone_that_gives_half_of_lambda_percent": 45, "superconducting_temperature_K": 0.36, "superconducting_temperature_at_other_mu_star_K": {"0.10": 1.0, "0.16": 0}, "superconducting_temperature_anisotropic_K": 0.35, "superconducting_temperature_by_mcmillans_formula_K": 0.43, "superconducting_temperature_by_allen_and_dynes_formula_K": 0.43, "superconducting_gap_meV": 0.054, "london_penetration_depth_nm": 48, "coherence_length_nm": 2100, "sommerfeld_coefficient_with_phonon_enhancement_mJ_per_K2_per_mol_of_formula_units": 8.1, "states_of_both_spins_at_fermi_level_per_eV_per_atom": 0.21, "plasma_energy_eV": 4.8, "root_mean_square_fermi_speed_1e6_m_per_s": 0.74, "coupling_weighted_logarithmic_mean_phonon_energy_meV": 40, "coupling_weighted_root_mean_square_phonon_energy_meV": 50, "lambda_times_mean_square_phonon_energy_meV2": 910, "phonon_energy_below_which_half_of_lambda_lies_meV": 44, "highest_phonon_energy_meV": 81}, "ground_state": {"method": "r²SCAN", "program": "dft", "energy_above_hull_meV_per_atom": 0, "magnetic_order": "none"}, "notes_on_the_results": {"notes": ["The anisotropic transition temperature is from equations that let the gap vary over the Fermi surface, and follow the density of states away from the Fermi level. At a quarter of that temperature, the middle 90% of the states at the Fermi level have gaps of 0.047 to 0.061 meV, a spread of 27% of their mean. With a transition under 1 K, that spread is unsure, and isn't among the values.", "With an eighth of the points on the mesh for the Fermi surface, λ comes out within 1%, and the transition within 0.1 K. The full mesh's density of states is within 3% of the converged one. The phonons' own mesh wasn't refined. At q = (0, 0, 0.5), q = (0, 1, 0.5) and q = (0.5, 0.5, 0) in the reciprocal axes of the cell that is given, where a distortion would double the primitive cell, the phonons are merely interpolated, so an instability there could be missed."]}, "run_times": {"this_property": ["r²SCAN single point (12 atoms, 63 k-points): 12 s on 4 vCPUs (Intel Xeon).", "r²SCAN single point (12 atoms, 576 k-points): 9 s on 16 vCPUs (AMD EPYC).", "r²SCAN relaxation (12 atoms, 256 k-points, 4 steps): 21 s on 16 vCPUs (Intel Xeon).", "r²SCAN DFPT electron–phonon coupling with its ground state, Boltzmann resistivity and Eliashberg equations (12 atoms, 216 k-points, 8-point q-mesh, 4,096-point fine k- and q-mesh): 85 min on 60 vCPUs (Intel Xeon).", "Together these used 86 vCPU-hours."]}}